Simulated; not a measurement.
{"formula": "Cs2AgBiBr6", "space_group": "Fm-3m", "property": "the optical frequencies, with the atoms that move in each", "method": {"name": "lattice dynamics at Γ, starting from the crystal as relaxed in LDA", "program": "our DFT code", "run_in": "LDA", "as_run": ["Our DFT code calculated the vibrations at Γ by perturbation theory in LDA, for the relaxed crystal."], "in_general": "The harmonic frequencies at the zone centre of the primitive cell are calculated in the ground state's own method and magnetic order, for a metal or an insulator. They leave out the longitudinal shift, anharmonicity and the rest of the zone, so they can't show that a crystal is stable. Against 15 or more crystals' measurements, r²SCAN's and HSE06's highest frequency was typically 2 or 3% off, more if soft. Our DFT code gives the force constants, or VASP the forces on displaced atoms, from which our own scripts take them. The scripts impose the crystal's symmetry and the acoustic sum rule, and find the modes.", "caveats": ["An imaginary frequency means that in LDA the crystal would distort along that vibration."]}, "notes": ["Our DFT code calculated the vibrations at Γ by perturbation theory in LDA, for the relaxed crystal."], "caution": "Some of these results are doubtful; see the notes after them.", "values": {"lowest_optical_vibration_at_Γ_in_cm⁻¹": -23, "highest_vibration_at_Γ_without_the_longitudinal_shift_in_cm⁻¹": 188}, "structure": {"cell": {"a": 10.997}, "sites": [["Cs", "8c", 0.25, 0.25, 0.25], ["Ag", "4a", 0, 0, 0], ["Bi", "4b", 0.5, 0.5, 0.5], ["Br", "24e", 0.2445, 0, 0]], "relaxed_in": "LDA", "starting_structure": "a calculated one from the Materials Project"}, "notes_on_the_results": {"notes": ["Optical vibrations at Γ in cm⁻¹, each with the element that has the largest share of its kinetic energy: 23i (×3, 100% Br), 34 (×3, 100% Cs), 34 (×3, 73% Cs), 38 (×3, 100% Br), 49 (×3, 69% Br), 64 (×3, 100% Br), 111 (×3, 59% Ag), 146 (×2, 100% Br), 163 (×3, 74% Br), 188 (100% Br). In a polar crystal these are the transverse frequencies.", "An imaginary frequency means that in LDA the crystal would distort along that vibration. Moving the atoms along the vibration at 23i cm⁻¹ would lower the space group to I4/m, R-3 or C2/m, or further, depending on how its components are combined.", "With an imaginary vibration, no element's frequency in step with its copies is given, nor the root mean square of all."]}, "run_times": {"this_calculation": ["Our DFT code, LDA DFPT Γ-point phonons with their ground state (10 atoms, 4×4×4 k-mesh): 30 s on 16 vCPUs (Intel Xeon)."]}}